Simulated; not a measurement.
{"formula": "K2Os(NO)(NO2)2Cl3", "space_group": "P2_1/m", "property": "band gap", "method": {"name": "HSE06, without phonons or spin–orbit coupling, but for the values that name the coupling", "program": "dft"}, "notes": ["If this gap lies between the filled and the empty d levels of Os, excitations within that shell can absorb light far below it.", "HSE06's band edges were sought on its k-mesh, at points where the ground state's bands lie at or near their edges, and where its own levels pointed to a narrower gap. So a place that symmetry doesn't fix is usually taken from those bands, and is only rough.", "The change that spin–orbit coupling makes to the gap is from HSE06 made self-consistent with it.", "Coordinates of k are in the reciprocal axes of the conventional cell.", "The remaining notes are on the crystal's structure and ground state.", "A measured crystal that otherwise matches it is reported with a distortion to a lower symmetry, which the calculated one lacks."], "structure": {"cell": {"a": 6.858, "b": 7.645, "c": 10.362, "beta": 102.24}, "sites": [["K", "2e", 0.1025, 0.25, 0.1274], ["K", "2e", 0.7187, 0.25, 0.466], ["Os", "2e", 0.3866, 0.25, 0.7652], ["N", "2e", 0.4991, 0.25, 0.9321], ["N", "4f", 0.1952, 0.057, 0.8024], ["Cl", "2e", 0.211, 0.25, 0.545], ["Cl", "4f", 0.3981, 0.5283, 0.2955], ["O", "2e", 0.5568, 0.25, 0.0451], ["O", "4f", 0.128, 0.5542, 0.719], ["O", "4f", 0.1521, 0.0511, 0.913]], "relaxed_in": "r²SCAN", "starting_structure": "a measured one from the Crystallography Open Database"}, "values": {"band_gap_eV": 3.68, "gap_type": "indirect", "valence_top_at": "near k = (0.5, 0.42, 0)", "conduction_bottom_at": "zone-boundary point k = (0, 0, 0.5)", "least_direct_gap_eV": 3.77, "least_direct_gap_at": "zone-boundary point k = (0.5, 0, −0.5)", "band_gap_with_spin_orbit_eV": 3.6, "least_direct_gap_with_spin_orbit_eV": 3.69}, "ground_state": {"method": "r²SCAN", "program": "dft", "energy_above_hull_meV_per_atom": 87, "band_gap_eV": 2.65, "band_gap_with_spin_orbit_eV": 2.59, "magnetic_order": "none"}, "notes_on_the_results": {"notes": ["The remaining notes are on the crystal's structure and ground state.", "The crystal's relaxation began in space group P-1 with 28 atoms in the primitive cell, and ended within 0.03 Å of the higher symmetry of space group P2_1/m."], "on_the_method": {"known_error": "In our tests on 13 compounds of Ru, Rh or Os without moments, to which it gave under 2.3 eV, HSE06's gap was always wider than the measured one, by 0.35 eV on average."}}, "run_times": {"this_property": ["HSE06 single point with band energies (28 atoms, 18 k-points, bands at 7 k-points): 51 s on 32 vCPUs (AMD EPYC).", "HSE06 single point with band energies (28 atoms, 12 k-points, bands at 3 k-points): 40 s on 16 vCPUs (AMD EPYC).", "HSE06+SOC single point with band energies (28 atoms, 12 k-points, bands at 3 k-points): 2.7 min on 32 vCPUs (AMD EPYC).", "Together these used 2.1 vCPU-hours."]}}